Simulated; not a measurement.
{"formula": "PdSiSe3", "space_group": "C2/m", "property": "relaxed structure and formation energy", "method": {"name": "r²SCAN+rVV10", "program": "dft", "known_error": "On crystals of molecules or chains in our tests, it missed measured formation enthalpies by 0.07 eV per atom and volumes by 3% on average. Its competing phases and elements may have used any of our builds. Put on one zero, their energies agreed within 0.13 meV per atom in nine of ten, but about one magnetic run in fifty ended in another state."}, "notes": ["The hull is built from a list of measured and predicted phases of these elements, in the same method. Most of those were relaxed by a learned potential and then loosely by DFT, which in a few left the potential's cell as it was.", "In our tests the cohesive energies of 22 transition metals missed by 0.4 eV per atom on average, and a compound carries its elements' errors in proportion.", "A label such as Se1 counts that element's sites, in the structure's order.", "The formation energy is relative to fcc Pd (ferromagnetic in r²SCAN+rVV10, unlike the real metal; the moments lower that metal by about 10 meV per Pd atom), diamond Si and trigonal Se.", "Our list of phases has no other structure of this formula, so none was compared.", "The gap in r²SCAN+rVV10 is typically 20 to 30% too narrow, by our tests."], "values": {"formation_energy_eV_per_atom": -0.455, "energy_above_hull_meV_per_atom": 0, "cohesive_energy_eV_per_atom": 3.93, "band_gap_eV": 1.13, "gap_is_direct": false, "least_direct_gap_eV": 1.41, "density_g_per_cm3": 5.17, "volume_Å3_per_atom": 23.88, "magnetic_order": "none", "dimensions_of_bonding": 1, "is_polar": false, "nearest_neighbours_Å": {"Si–Se": 2.28, "Pd–Se": 2.45}, "neighbours": {"Pd": "4 Se (2 at 2.45 and 2 at 2.46 Å) [PdSe₄ square, angles 85 to 94°]", "Si": "4 Se (2 at 2.28 and 2 at 2.30 Å) [SiSe₄ tetrahedron, angles 102 to 119°]", "Se1": "2 Si at 2.30 Å (102° apart)", "Se2": "1 Si at 2.28 Å and 2 Pd at 2.46 Å", "Se3": "1 Si at 2.28 Å and 2 Pd at 2.45 Å"}, "shortest_distances_of_other_pairs_Å": {"Pd–Pd": 3.4, "Si–Si": 3.58, "Pd–Si": 3.72}, "lowest_mixture_of_other_formulas": [{"formula": "SiSe2", "space_group": "P2_1/c", "share_of_atoms": 0.6, "formation_energy_eV_per_atom": -0.504, "structure_is_by_analogy": true}, {"formula": "PdSe", "space_group": "P4_2/m", "share_of_atoms": 0.4, "formation_energy_eV_per_atom": -0.378, "structure_is_from": "the Materials Project"}], "energy_above_that_mixture_meV_per_atom": -1}, "structure": {"cell": {"a": 14.609, "b": 3.579, "c": 9.484, "beta": 105.62}, "sites": [["Pd", "4i", 0.1099, 0, 0.4716], ["Si", "4i", 0.4145, 0, 0.1965], ["Se", "4i", 0.1286, 0, 0.9604], ["Se", "4i", 0.3211, 0, 0.3549], ["Se", "4i", 0.4241, 0, 0.7116]], "relaxed_in": "r²SCAN+rVV10", "before_relaxation": {"source": "a calculated one, made by putting other elements into a structure from the Materials Project or the Crystallography Open Database and relaxing it with the learned potential PET-OMat", "space_group": "C2/m", "cell": {"a": 16.885, "b": 3.596, "c": 10.472, "beta": 109.81}, "sites": [["Pd", "4i", 0.0992, 0, 0.4845], ["Si", "4i", 0.4244, 0, 0.2144], ["Se", "4i", 0.1154, 0, 0.9355], ["Se", "4i", 0.3412, 0, 0.3494], ["Se", "4i", 0.4308, 0, 0.6866]]}}, "notes_on_the_results": {"notes": ["DFT reaches this structure both by itself and after a learned potential has taken the relaxation's first steps. No distortion of lower symmetry was looked for, except any that an order of spins or orbitals brings, so the crystal may be unstable against one.", "Through its 4 Se, Pd shares edges with 2 Pd, and corners with 4 Si. Through its 4 Se, Si shares corners with 4 Pd and 2 Si (Si–Se–Si 102°).", "The strongest bonds, judged by their lengths, form chains, and the shortest contact between those is Pd–Se at 3.55 Å.", "The SiSe₂ in the mixture lies 15 meV per atom below a measured form, which is in space group Ibam (COD 2107125).", "No moments survive from a start with parallel spins.", "The band gap is indirect, from a point near k = (0.16, 0, 0.44) to a point near k = (0.04, 0.23, 0.48). The least direct gap lies at a point near k = (0.01, 0.2, 0.5). Here k is in the reciprocal axes of the conventional cell."]}, "run_times": {"relaxation_and_ground_state": ["r²SCAN+rVV10 single point, 2 runs (10 atoms, spin-polarised): 10 s (40 k-points) and 13 s (60 k-points) on 4 vCPUs.", "r²SCAN+rVV10 relaxation, 2 runs (10 atoms): 8 s (60 k-points, 10 steps) and 10 s (180 k-points, 2 steps) on 16 vCPUs (AMD EPYC).", "r²SCAN+rVV10 relaxation, 2 runs (10 atoms): 15 s (24 k-points, 8 steps) and 26 s (36 k-points, 6 steps) on 4 vCPUs.", "r²SCAN+rVV10 single point with band energies, 4 runs (10 atoms, 60 k-points): from 9 s (bands at 15 k-points) to 19 s (bands at 41 k-points) on 4 vCPUs, summing to 64 s.", "Together these used 13 vCPU-minutes."]}}